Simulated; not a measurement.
{"step": "CH2NH* → CH2N* + H*", "face": "CoAl(110)", "about": "Part of a network of reactions for the thermal atomic layer deposition of CoAl on itself. The slab was cut from the crystal at rev-vdW-DF2's lattice (a = 2.839 Å), and is 6.2 Å thick, with its lowest 50% of atoms held and Al and Co outermost. It's the face that NiAl and RhAl have lowest in rev-vdW-DF2, and its surface energy is 5% above that of CoAl's own lowest, (210), at the middle of the film's range of chemical potentials. In rev-vdW-DF2's tests of this slab with Cl, CO and an adatom, a finer k-mesh than the energies' moved an energy of adsorption by up to 0.02 eV (0.8%), a wider cell (where the site was the same) by 0.006 eV (0.3%), and more held layers by 0.04 eV (1.9%), where the percentages are of those energies' mean size. The clean slab has no moment in rev-vdW-DF2, but r²SCAN+rVV10 has a magnetic state that is 41 meV an atom lower, which isn't used.", "method": "Plane-wave PAW DFT in our DFT code. rev-vdW-DF2 made the structures and vibrations, from starts that learned potentials proposed, and r²SCAN+rVV10, optB88-vdW and RPBE are single points on those structures. optB88-vdW is close kin to rev-vdW-DF2, so their agreement shows little, and RPBE has no dispersion, so it binds large fragments too weakly. A star marks what is adsorbed. Each fragment is alone in its cell on a clean face, where a film that grows is crowded and rough. Energies are electronic, with no zero-point energy unless they say so. The slab is Al32Co32, with its lowest 32 atoms held, in a cell of 0.91 nm² by 22.5 Å, with a dipole correction. Its k-mesh is 2×2 shifted for structures and 3×3 shifted for energies, which are extrapolated from a Gaussian smearing of 0.2 eV. Each energy had a search for lower electronic states. rev-vdW-DF2's also tested for a magnet, and the other methods have spin only where it found one. Wavenumbers are with the slab held still, so by the reduced mass the stretch of a bond to one of its atoms is too low, by up to about half where that atom is much the lighter. Reactants and products are each at their lowest found, and apart, from runs that aren't among those timed here. Free molecules and solids were relaxed in rev-vdW-DF2 too, in cells and meshes of their own, and each method has one cutoff for them and the slab. Atoms count as bonded within 1.22 times the sum of their covalent radii plus 0.1 Å, and hollows of different stacking aren't told apart.", "search": "The learned potential PET-MAD began 18 scans and 40 guesses with the bonds half made, and refined the lowest, which it also tried at 24 other places. Another learned potential climbed from 32 copies of the lowest tops. DFT tried 1 of the lowest paths, and a lower one may exist. Moves between sites and conformers are taken to be faster than the step. One calculator jumped between all these structures, which is the likely cause of any warning on its trajectory's energy.", "known_errors": ["Against 15 barriers of small molecules on Ru, Rh, Ir and NiAl, derived from measurements (three are those of functionals that match molecular beams, one of them RPBE), the mean absolute error was 0.41 eV (46% of the mean size) in rev-vdW-DF2, 0.50 (55%) in r²SCAN+rVV10, 0.35 (39%) in optB88-vdW and 0.16 (18%) in RPBE. On average rev-vdW-DF2 put the 7 from the gas 0.56 eV (77%) too low, the 5 splittings on the surface 0.29 eV (31%) too low and the 3 recombinations 0.28 eV (22%) too high. In rev-vdW-DF2, 29 differences between them of over 0.2 eV (0.87 on average) were 58% off, and 86% had the right sign. So rev-vdW-DF2 missed our pass mark (0.2 eV and 25%, with differences under 50% off and 85% right in sign). RPBE met it. Trends between faces are barely tested. No measured case had a halogen, a precursor or a large ligand, or was on Mo or a silicide.", "A random 162 steps were searched again on PET-MAD alone, about three times as hard and from another seed. In rev-vdW-DF2 its top was over 0.1 eV lower (about 14% of a typical barrier) in 24, and that much higher in 11. Only 10 of the lower ones were converged saddles that lead to the products, and those were at most 0.5 eV lower.", "As a test of the program alone, VASP made r²SCAN+rVV10 single points on the same structures for 1099 steps of smaller fragments without spin. Its barriers differed from our DFT code's by a mean 0.004 eV (0.6% of their mean size), and by at most 0.03."], "outcome": "The top is a saddle that was converged on DFT's forces, with a negative curvature along its mode. DFT relaxations from its two sides gave the structures before and after it. Those could stop at 0.05 eV/Å, so either may be a shelf and no true minimum.", "top_above_the_reactants_eV": {"rev-vdW-DF2": 0.63, "r²SCAN+rVV10": 0.76, "optB88-vdW": 0.61, "RPBE": 0.67, "range": "0.15 eV, 22% of their mean size (0.15 eV without RPBE)"}, "top_above_the_free_molecule_eV": {"rev-vdW-DF2": -1.38, "r²SCAN+rVV10": -1.62, "optB88-vdW": -1.27, "RPBE": -0.43, "range": "1.19 eV, 101% of their mean size (0.35 eV without RPBE)", "signs": "agree"}, "reaction_energy_eV": {"rev-vdW-DF2": -0.6, "r²SCAN+rVV10": -0.55, "optB88-vdW": -0.65, "RPBE": -0.57, "range": "0.10 eV, 17% of their mean size (0.10 eV without RPBE)", "signs": "agree"}, "rates": {"about": "By transition-state theory, at kT/h over the highest in free energy of the top and the two sides, with no tunnelling, diffusion or count of equivalent paths. Where two fragments meet, a constant is per site, and is to be multiplied by both coverages. The adsorbate's atoms vibrate harmonically on a rigid slab, with imaginary modes and those under 50 cm⁻¹ raised to that, which understates the entropy of what is loosely bound.", "°C": [200, 300, 400], "forward": {"rev-vdW-DF2_zero_point_change_to_the_top_eV": -0.12, "rev-vdW-DF2_prefactor_over_the_top_at_300_°C_per_s": "1.7e+13", "log10_rate_constant_per_s": {"rev-vdW-DF2": [7.7, 8.7, 9.5], "r²SCAN+rVV10": [6.3, 7.6, 8.5], "optB88-vdW": [7.9, 8.9, 9.6], "RPBE": [7.2, 8.3, 9.1], "range": [1.6, 1.3, 1.1], "range_without_RPBE": [1.6, 1.3, 1.1]}}, "backward": {"rev-vdW-DF2_zero_point_change_to_the_top_eV": -0.01, "rev-vdW-DF2_prefactor_over_the_top_at_300_°C_per_s": "7.8e+12", "log10_rate_constant_per_s": {"rev-vdW-DF2": [-0.1, 2.2, 3.8], "r²SCAN+rVV10": [-1.0, 1.5, 3.2], "optB88-vdW": [-0.4, 1.9, 3.6], "RPBE": [-0.2, 2.1, 3.7], "range": [0.9, 0.7, 0.6], "range_without_RPBE": [0.9, 0.7, 0.6]}}, "from_the_gas": {"about": "Of an ideal gas that is trapped at every collision, and then either leaves or takes this step, on 15 sites a nm².", "collisions_per_site_and_s_at_10_Pa": [15000.0, 14000.0, 13000.0], "log10_chance_per_collision": {"rev-vdW-DF2": [0.0, 0.0, 0.0], "r²SCAN+rVV10": [0.0, 0.0, 0.0], "optB88-vdW": [0.0, 0.0, 0.0], "RPBE": [-0.1, -0.4, -0.8], "range": [0.1, 0.4, 0.8], "range_without_RPBE": [0.0, 0.0, 0.0]}}}, "in_rev-vdW-DF2": {"apart": {"CH2NH*": "C to 1 Al and 2 Co; H to 1 Co; N to 1 Al and 1 Co", "CH2N*": "C to 1 Co; N to 1 Al and 2 Co", "H*": "H to 2 Co"}, "along_the_path": {"before": {"eV_against_the_top_on_the_structures_mesh": -0.29, "parting_N4–H5_Å": 1.03, "bonded": "C to 1 Co; N to 1 Al and 1 Co"}, "top": {"eV_against_the_top_on_the_structures_mesh": 0.0, "parting_N4–H5_Å": 1.39, "bonded": "C to 1 Co; N to 1 Al and 2 Co; H to 1 Co"}, "after": {"eV_against_the_top_on_the_structures_mesh": -1.1, "parting_N4–H5_Å": 2.91, "bonded": "C to 1 Co; N to 1 Al and 2 Co; H to 1 Al and 2 Co"}}, "at_the_top": {"bonds_to_the_slab_Å": {"C1–Co(s)": [2.03], "N4–Al(s)": [1.9], "N4–Co(s)": [1.97, 1.98], "H5–Co(s)": [1.55]}, "own_bonds_Å": {"C1–H2": 1.1, "C1–H3": 1.09, "C1–N4": 1.38}, "bader_charge_e": -0.89, "bader_charges_e": {"C1": 0.28, "H2": 0.03, "H3": 0.04, "N4": -1.33, "H5": 0.09}, "work_function_eV": {"clean": 5.0, "with_it": 4.56}, "d_band_centre_of_the_bonded_atoms_when_clean_eV": -0.72, "largest_move_of_a_slab_atom_Å": 0.2, "wavenumbers_cm-1": "999i 174 258 385 411 476 552 707 930 1104 1202 1447 1787 2971 3057", "structure_Å": "C1 0.00 0.00 1.91; H2 0.93 -0.29 2.40; H3 -0.91 -0.20 2.49; N4 0.01 1.16 1.15; H5 1.17 1.87 1.43; Co(s) -0.17 -0.39 -0.08; Al(s) -1.27 2.01 0.03; Co(s) 1.39 1.78 -0.10"}}, "notes": ["No barrier was sought between the gas and its adsorbed state."], "run_times": ["a search for a fragment's poses with the learned potential PET-MAD (69 atoms): 118 s on 16 vCPUs (AMD EPYC).", "a search for a step's saddles with the learned potential PET-MAD (69 atoms): 1,210 s on 16 vCPUs (AMD EPYC).", "rev-vdW-DF2 search for a saddle and its ends in our DFT code, with the learned potential PET-MAD choosing the steps (69 atoms): 330 s on 16 vCPUs (AMD EPYC).", "rev-vdW-DF2 relaxation of a slab in our DFT code (64 atoms): 17 s on 16 vCPUs (AMD EPYC).", "rev-vdW-DF2 single point on a slab in our DFT code, with a search for lower electronic states, 3 runs (64 to 69 atoms): 11 to 382 s each on 16 vCPUs (AMD EPYC).", "r²SCAN+rVV10 single point on a slab in our DFT code, with a search for lower electronic states, 2 runs (64 to 69 atoms): 62 to 126 s each on 16 vCPUs (AMD EPYC).", "optB88-vdW single point on a slab in our DFT code, with a search for lower electronic states, 2 runs (64 to 69 atoms): 23 to 36 s each on 16 vCPUs (AMD EPYC).", "RPBE single point on a slab in our DFT code, with a search for lower electronic states, 2 runs (64 to 69 atoms): 15 to 30 s each on 16 vCPUs (AMD EPYC).", "searches for saddles and their ends with a learned potential, and not DFT (69 atoms): 15 s on one shared H100.", "rev-vdW-DF2 force constants of an adsorbate by finite differences in our DFT code (69 atoms): 310 s on 16 vCPUs (AMD EPYC)."]}